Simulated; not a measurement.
{"material": "amorphous Ga₀.₅Si₀.₅O₁.₅N₀.₁₇ on Si", "family": "amorphous insulators on silicon, germanium and other cubic channels", "design": {"channel": "Si", "host": "Si", "guest": "Ga", "share": 0.5, "nitrogen": 0.1}, "what": "one periodic stack of amorphous Ga₀.₅Si₀.₅O₁.₅N₀.₁₇ and Si(001), with two interfaces", "formula": "Ga25N9O90Si113", "method": "A stack is periodic, with two abrupt interfaces on Si(001), and has no native oxide, interlayer, hydrogen or fixed charge. The insulator has just enough extra anions to take the electrons of the faces' cut bonds. The insulator was melted and quenched between the faces by the learned potential PET-MAD, with every mass set to 25 u, under restraints that keep the channel whole, its back bonds free of anions, the anions apart and the film unpolarised. Then r²SCAN relaxed it for up to about eight steps at one k-point, with the channel's inner planes held, and lined up the two sides by the potentials at their atoms. The insulator's edges are medians over 6 cells of the glass alone, which PET-MAD quenched and r²SCAN relaxed. They are from PBE0 with 1/ε∞ of exact exchange, in one snapshot of PET-MAD's zero-point and 300 K vibrations. The channel's edges are HSE06's at r²SCAN's lattice, with the valence edge raised as spin–orbit coupling raises r²SCAN's. The code is our DFT code, but for the channel's lattice and spin–orbit shift and the glass's ε∞, which are VASP's.", "check_against_measurements": {"summary": "This method failed its check, against internal photoemission from one group on 12 channels and photoemission from seven groups on silicon. Between channels, a change in the insulator's conduction edge over the channel's valence edge was 0.68 eV off (root mean square), where 0.5 was allowed and predicting no change gives 0.70. A change of insulator was 0.69 eV off for electrons, against 0.64, and 0.87 for holes, against 0.92. Without silica, both were about twice as far off as predicting no change. Against internal photoemission, the conduction edges of insulators other than silica lay 0.5 eV too low on silicon, on average, and 0.5 eV too high on germanium. Barriers for holes were 0.7 eV too high on average, and Al₂O₃'s and HfO₂'s on silicon 0.9 to 2.3 eV too high. Nine of the alloy channels weren't compared, SiGe among them. The channel's gap, which the barrier for electrons subtracts, is unchecked, as are the density, the permittivity and the bonds.", "properties": {}}, "caveats": ["The potential feels no long-range field, and it sets where the ions near the interface end up, and so the interface's dipole. Melting eight pairs again in r²SCAN moved their mean barriers by up to 0.7 eV, and the standard errors leave that out.", "A stack has a gap if r²SCAN gives it over 0.3 eV at its one k-point. The others are averaged in, and the mean is unsound if they are the majority.", "By our own rule, a cell is partly crystallised if its cations' strongest Bragg peak is over half a perfect crystal's. Glassy ones have 0.15 to 0.4 of it, and some lie between.", "The hybrid's gaps of these glasses can miss those of real films by about 2 eV either way. Silica's is 9.9 eV against a measured 8.9 (Afanas'ev and Stesmans, 2000)."], "against_photoemission": "This very pair wasn't compared. In the check's Si₀.₆Hf₀.₄O₂ on Si, the insulator's conduction edge over the channel's valence edge is 0.28 eV above one group's measured value, and the barrier for holes is 1.22 eV above one group's measured value. In the check's SiO₂ on Si, the insulator's conduction edge over the channel's valence edge is 0.11 eV below the median of 3 series of measurements (whose values span 0.2 eV), and the barrier for holes is 1.13 eV above the median of 5 series of measurements (whose values span 0.5 eV). Nitrogen moves the valence edge, and this design may miss by another amount.", "this_stack": {"electron_barrier_ev": 0.278, "hole_barrier_ev": 4.964, "r2scan_gap_at_one_k_point_ev": 0.455}, "mean_of_all_stacks": {"electron_barrier_ev": 0.881, "hole_barrier_ev": 4.36, "percent_with_a_gap": 60.0}, "partly_crystallised": false, "strongest_bragg_peak_of_the_cations": 0.188, "mean_atom_of_the_channel_faces": {"bonds_to_insulator_anions": 2.0, "bonds_to_insulator_cations": 0.062, "bonds_along_the_face": 0.0, "share_with_under_four_bonds": 0.0}, "largest_force_left_ev_angstrom": 0.048, "quench_ps": 13.8, "structure_from_learned_potential": {"lattice_angstrom": [[10.88, 0.0, 0.0], [0.0, 10.88, 0.0], [0.0, 0.0, 32.635]], "sites_fractional": [["Si", 0.0228, 0.0327, 0.4176], ["Si", 0.2352, 0.2334, 0.4114], ["Si", 0.0255, 0.5259, 0.4169], ["Si", 0.2314, 0.7328, 0.4197], ["Si", 0.5145, 0.032, 0.4154], ["Si", 0.7225, 0.2368, 0.4161], ["Si", 0.5258, 0.5223, 0.4161], ["Si", 0.7353, 0.7304, 0.4158], ["Si", 0.1254, 0.3804, 0.3745], ["Si", 0.3756, 0.1267, 0.3709], ["Si", 0.1244, 0.8783, 0.3782], ["Si", 0.3734, 0.6266, 0.3775], ["Si", 0.6226, 0.3768, 0.3737], ["Si", 0.8741, 0.1312, 0.3766], ["Si", 0.626, 0.8803, 0.3777], ["Si", 0.8793, 0.6271, 0.3749], ["Si", 0.9983, 0.2542, 0.3337], ["Si", 0.2492, 0.9959, 0.3333], ["Si", 0.0021, 0.7545, 0.3341], ["Si", 0.2534, 0.5019, 0.3337], ["Si", 0.4999, 0.2534, 0.3317], ["Si", 0.7521, 0.0013, 0.3346], ["Si", 0.4999, 0.7536, 0.3352], ["Si", 0.7536, 0.5008, 0.3334], ["Si", 0.125, 0.125, 0.2917], ["Si", 0.375, 0.375, 0.2917], ["Si", 0.125, 0.625, 0.2917], ["Si", 0.375, 0.875, 0.2917], ["Si", 0.625, 0.125, 0.2917], ["Si", 0.875, 0.375, 0.2917], ["Si", 0.625, 0.625, 0.2917], ["Si", 0.875, 0.875, 0.2917], ["Si", 0.0, 0.0, 0.25], ["Si", 0.25, 0.25, 0.25], ["Si", 0.0, 0.5, 0.25], ["Si", 0.25, 0.75, 0.25], ["Si", 0.5, 0.0, 0.25], ["Si", 0.75, 0.25, 0.25], ["Si", 0.5, 0.5, 0.25], ["Si", 0.75, 0.75, 0.25], ["Si", 0.125, 0.375, 0.2084], ["Si", 0.375, 0.125, 0.2084], ["Si", 0.125, 0.875, 0.2084], ["Si", 0.375, 0.625, 0.2084], ["Si", 0.625, 0.375, 0.2084], ["Si", 0.875, 0.125, 0.2084], ["Si", 0.625, 0.875, 0.2084], ["Si", 0.875, 0.625, 0.2084], ["Si", 0.0, 0.25, 0.1667], ["Si", 0.25, 0.0, 0.1667], ["Si", 0.0, 0.75, 0.1667], ["Si", 0.25, 0.5, 0.1667], ["Si", 0.5, 0.25, 0.1667], ["Si", 0.75, 0.0, 0.1667], ["Si", 0.5, 0.75, 0.1667], ["Si", 0.75, 0.5, 0.1667], ["Si", 0.125, 0.125, 0.125], ["Si", 0.375, 0.375, 0.125], ["Si", 0.125, 0.625, 0.125], ["Si", 0.375, 0.875, 0.125], ["Si", 0.625, 0.125, 0.125], ["Si", 0.875, 0.375, 0.125], ["Si", 0.625, 0.625, 0.125], ["Si", 0.875, 0.875, 0.125], ["Si", 0.9997, 0.0049, 0.0819], ["Si", 0.2455, 0.2483, 0.0835], ["Si", 0.0017, 0.501, 0.0826], ["Si", 0.2478, 0.752, 0.0825], ["Si", 0.5001, 0.0024, 0.0825], ["Si", 0.7499, 0.2492, 0.0821], ["Si", 0.501, 0.5051, 0.0822], ["Si", 0.7492, 0.7499, 0.0814], ["Si", 0.1234, 0.3719, 0.0407], ["Si", 0.3694, 0.1256, 0.0416], ["Si", 0.1305, 0.8851, 0.0404], ["Si", 0.3746, 0.6314, 0.0399], ["Si", 0.6324, 0.3828, 0.0409], ["Si", 0.876, 0.1297, 0.038], ["Si", 0.6259, 0.8811, 0.0395], ["Si", 0.8834, 0.6288, 0.0394], ["Si", 0.9811, 0.2729, 0.9952], ["Si", 0.2735, 0.9839, 0.994], ["Si", 0.9964, 0.7741, 0.9987], ["Si", 0.2724, 0.4753, 0.0016], ["Si", 0.482, 0.272, 0.0057], ["Si", 0.7789, 0.9782, 0.9966], ["Si", 0.4773, 0.781, 0.9982], ["Si", 0.7798, 0.4844, 0.9971], ["N", 0.8282, 0.4527, 0.526], ["Si", 0.5178, 0.7724, 0.6414], ["O", 0.9547, 0.2909, 0.5892], ["Ga", 0.2946, 0.5635, 0.8083], ["Si", 0.6044, 0.3544, 0.7986], ["O", 0.0226, 0.0732, 0.5463], ["Ga", 0.198, 0.8073, 0.8245], ["O", 0.9522, 0.3516, 0.6638], ["O", 0.5053, 0.2162, 0.5154], ["O", 0.4149, 0.8963, 0.5279], ["Ga", 0.1578, 0.1189, 0.808], ["Ga", 0.4426, 0.2269, 0.9205], ["O", 0.5298, 0.2251, 0.8028], ["O", 0.9073, 0.9155, 0.8876], ["Si", 0.7125, 0.4156, 0.5604], ["O", 0.4849, 0.0966, 0.8884], ["Ga", 0.906, 0.0314, 0.5086], ["Ga", 0.0252, 0.8557, 0.6815], ["Si", 0.8244, 0.8887, 0.9291], ["O", 0.218, 0.9848, 0.5001], ["O", 0.2855, 0.6978, 0.9143], ["O", 0.202, 0.2952, 0.5507], ["O", 0.1235, 0.1817, 0.6359], ["Si", 0.5308, 0.4696, 0.8745], ["N", 0.8159, 0.8512, 0.7968], ["Si", 0.3165, 0.632, 0.6012], ["Ga", 0.4957, 0.5618, 0.5161], ["O", 0.6312, 0.4169, 0.8422], ["O", 0.6836, 0.4688, 0.6751], ["Ga", 0.7895, 0.7678, 0.8539], ["Ga", 0.0443, 0.9782, 0.8639], ["O", 0.4563, 0.8567, 0.8801], ["O", 0.3473, 0.1125, 0.659], ["Si", 0.4862, 0.7895, 0.5506], ["O", 0.9045, 0.9383, 0.7128], ["O", 0.2987, 0.18, 0.7876], ["Si", 0.016, 0.5733, 0.8511], ["O", 0.1318, 0.1337, 0.426], ["O", 0.1926, 0.8901, 0.8748], ["Si", 0.9815, 0.2326, 0.6338], ["Ga", 0.159, 0.1683, 0.9207], ["O", 0.2159, 0.0177, 0.9471], ["Si", 0.2081, 0.0585, 0.6401], ["Ga", 0.3369, 0.205, 0.7077], ["Si", 0.1532, 0.3653, 0.7521], ["O", 0.1529, 0.9608, 0.6725], ["O", 0.4431, 0.0837, 0.7383], ["O", 0.5285, 0.1941, 0.9672], ["O", 0.6167, 0.136, 0.4298], ["O", 0.1974, 0.7121, 0.6079], ["O", 0.8769, 0.1914, 0.7301], ["O", 0.2849, 0.2668, 0.9159], ["Ga", 0.4179, 0.3265, 0.4864], ["O", 0.8793, 0.3796, 0.983], ["O", 0.9601, 0.9865, 0.4589], ["Si", 0.5068, 0.986, 0.8596], ["O", 0.5577, 0.7127, 0.9629], ["O", 0.0074, 0.5958, 0.578], ["N", 0.2842, 0.4648, 0.7607], ["O", 0.5912, 0.4932, 0.5538], ["O", 0.483, 0.5688, 0.71], ["Si", 0.1648, 0.6326, 0.9325], ["N", 0.1281, 0.6331, 0.8152], ["Si", 0.6267, 0.5889, 0.6969], ["Ga", 0.824, 0.4386, 0.6509], ["O", 0.8968, 0.6504, 0.8388], ["Si", 0.4323, 0.1238, 0.7879], ["O", 0.2052, 0.5143, 0.9589], ["O", 0.8122, 0.6987, 0.5487], ["N", 0.092, 0.1454, 0.8644], ["O", 0.128, 0.628, 0.4323], ["O", 0.9634, 0.4623, 0.4571], ["Ga", 0.3087, 0.8652, 0.9198], ["O", 0.8755, 0.1788, 0.8155], ["O", 0.0317, 0.2103, 0.9542], ["O", 0.3022, 0.7877, 0.4607], ["O", 0.442, 0.3318, 0.7087], ["O", 0.4158, 0.5363, 0.8485], ["O", 0.5005, 0.4748, 0.4646], ["Si", 0.6583, 0.659, 0.9321], ["O", 0.982, 0.7662, 0.6372], ["O", 0.9539, 0.2492, 0.4989], ["O", 0.6053, 0.8795, 0.7608], ["O", 0.89, 0.119, 0.6434], ["O", 0.6291, 0.7069, 0.6651], ["O", 0.7288, 0.3277, 0.7739], ["Ga", 0.9639, 0.8898, 0.7668], ["O", 0.5091, 0.3755, 0.9089], ["N", 0.0917, 0.9466, 0.8029], ["N", 0.745, 0.768, 0.9094], ["O", 0.4247, 0.2998, 0.5859], ["Ga", 0.152, 0.9637, 0.5515], ["N", 0.3765, 0.8785, 0.9744], ["O", 0.673, 0.2776, 0.571], ["O", 0.9825, 0.4318, 0.8472], ["O", 0.3611, 0.446, 0.5239], ["Si", 0.6978, 0.956, 0.7952], ["O", 0.5466, 0.8217, 0.5947], ["Si", 0.3116, 0.3783, 0.5667], ["O", 0.6332, 0.7106, 0.8256], ["O", 0.0944, 0.2786, 0.7897], ["Ga", 0.5089, 0.0578, 0.6404], ["O", 0.7182, 0.6248, 0.734], ["O", 0.0391, 0.7601, 0.7338], ["Ga", 0.6981, 0.7271, 0.7747], ["Si", 0.4266, 0.4522, 0.7366], ["Ga", 0.0715, 0.6164, 0.7598], ["Ga", 0.8251, 0.0813, 0.692], ["O", 0.3501, 0.7334, 0.8109], ["Ga", 0.7482, 0.799, 0.5104], ["Si", 0.8735, 0.5714, 0.559], ["O", 0.6474, 0.0624, 0.6802], ["O", 0.6478, 0.9676, 0.8418], ["Si", 0.0545, 0.7322, 0.5952], ["O", 0.4324, 0.9881, 0.4546], ["O", 0.7629, 0.9611, 0.5206], ["Si", 0.8788, 0.3705, 0.4845], ["O", 0.7318, 0.5485, 0.9544], ["O", 0.7094, 0.082, 0.7699], ["O", 0.7388, 0.003, 0.9474], ["O", 0.627, 0.6285, 0.4242], ["O", 0.5387, 0.0888, 0.5884], ["Ga", 0.9947, 0.2731, 0.8395], ["O", 0.1872, 0.2701, 0.7158], ["O", 0.39, 0.6715, 0.5575], ["Si", 0.3386, 0.9165, 0.485], ["O", 0.7908, 0.4955, 0.5975], ["O", 0.5754, 0.7256, 0.5162], ["O", 0.2439, 0.002, 0.5963], ["O", 0.3834, 0.3793, 0.9916], ["O", 0.4093, 0.673, 0.6371], ["O", 0.3071, 0.2961, 0.4488], ["O", 0.0455, 0.4663, 0.7406], ["O", 0.5773, 0.6026, 0.8936], ["O", 0.0816, 0.7228, 0.9611], ["O", 0.0735, 0.5953, 0.8956], ["O", 0.7665, 0.3158, 0.4565], ["Si", 0.807, 0.2015, 0.7728], ["Ga", 0.478, 0.7083, 0.8505], ["Si", 0.5334, 0.2182, 0.5643], ["N", 0.8879, 0.8696, 0.9773], ["Ga", 0.0465, 0.2416, 0.5467], ["O", 0.4343, 0.001, 0.8154], ["O", 0.4832, 0.8992, 0.6673], ["O", 0.5248, 0.4538, 0.7741], ["Ga", 0.5562, 0.972, 0.7171], ["O", 0.7945, 0.7649, 0.4588], ["O", 0.2838, 0.489, 0.5986], ["O", 0.0553, 0.828, 0.558]]}, "structure_after_r2scan": {"lattice_angstrom": [[10.88, 0.0, 0.0], [0.0, 10.88, 0.0], [0.0, 0.0, 32.635]], "sites_fractional": [["Si", 0.0226, 0.0273, 0.4175], ["Si", 0.2344, 0.2275, 0.4127], ["Si", 0.0278, 0.52, 0.4178], ["Si", 0.2316, 0.7268, 0.4202], ["Si", 0.5155, 0.0277, 0.4157], ["Si", 0.7221, 0.232, 0.4159], ["Si", 0.5279, 0.5178, 0.4153], ["Si", 0.7343, 0.7254, 0.4165], ["Si", 0.1276, 0.3767, 0.3753], ["Si", 0.3757, 0.1235, 0.372], ["Si", 0.1254, 0.8738, 0.3789], ["Si", 0.3738, 0.623, 0.3778], ["Si", 0.6242, 0.3728, 0.3734], ["Si", 0.8745, 0.1273, 0.3769], ["Si", 0.6267, 0.8765, 0.3784], ["Si", 0.8798, 0.6227, 0.3764], ["Si", 0.998, 0.2529, 0.334], ["Si", 0.2484, 0.9943, 0.3335], ["Si", 0.0011, 0.7518, 0.3345], ["Si", 0.2524, 0.5001, 0.3336], ["Si", 0.4982, 0.251, 0.3318], ["Si", 0.7507, 0.9997, 0.3346], ["Si", 0.4995, 0.752, 0.3353], ["Si", 0.7537, 0.5, 0.3334], ["Si", 0.125, 0.125, 0.2917], ["Si", 0.375, 0.375, 0.2917], ["Si", 0.125, 0.625, 0.2917], ["Si", 0.375, 0.875, 0.2917], ["Si", 0.625, 0.125, 0.2917], ["Si", 0.875, 0.375, 0.2917], ["Si", 0.625, 0.625, 0.2917], ["Si", 0.875, 0.875, 0.2917], ["Si", 0.0, 0.0, 0.25], ["Si", 0.25, 0.25, 0.25], ["Si", 0.0, 0.5, 0.25], ["Si", 0.25, 0.75, 0.25], ["Si", 0.5, 0.0, 0.25], ["Si", 0.75, 0.25, 0.25], ["Si", 0.5, 0.5, 0.25], ["Si", 0.75, 0.75, 0.25], ["Si", 0.125, 0.375, 0.2084], ["Si", 0.375, 0.125, 0.2084], ["Si", 0.125, 0.875, 0.2084], ["Si", 0.375, 0.625, 0.2084], ["Si", 0.625, 0.375, 0.2084], ["Si", 0.875, 0.125, 0.2084], ["Si", 0.625, 0.875, 0.2084], ["Si", 0.875, 0.625, 0.2084], ["Si", 0.0, 0.25, 0.1667], ["Si", 0.25, 0.0, 0.1667], ["Si", 0.0, 0.75, 0.1667], ["Si", 0.25, 0.5, 0.1667], ["Si", 0.5, 0.25, 0.1667], ["Si", 0.75, 0.0, 0.1667], ["Si", 0.5, 0.75, 0.1667], ["Si", 0.75, 0.5, 0.1667], ["Si", 0.125, 0.125, 0.125], ["Si", 0.375, 0.375, 0.125], ["Si", 0.125, 0.625, 0.125], ["Si", 0.375, 0.875, 0.125], ["Si", 0.625, 0.125, 0.125], ["Si", 0.875, 0.375, 0.125], ["Si", 0.625, 0.625, 0.125], ["Si", 0.875, 0.875, 0.125], ["Si", 0.9995, 0.0043, 0.0824], ["Si", 0.2458, 0.2472, 0.0842], ["Si", 0.0013, 0.5001, 0.0833], ["Si", 0.2487, 0.7505, 0.0829], ["Si", 0.5008, 0.0007, 0.0832], ["Si", 0.7505, 0.2483, 0.0822], ["Si", 0.5014, 0.5033, 0.0826], ["Si", 0.7498, 0.7489, 0.0818], ["Si", 0.1219, 0.37, 0.0421], ["Si", 0.3678, 0.1215, 0.043], ["Si", 0.1291, 0.8833, 0.0415], ["Si", 0.3732, 0.6271, 0.0402], ["Si", 0.6301, 0.3792, 0.0411], ["Si", 0.8762, 0.1268, 0.0379], ["Si", 0.6256, 0.8792, 0.0399], ["Si", 0.8819, 0.6254, 0.04], ["Si", 0.9833, 0.2709, 0.9963], ["Si", 0.2718, 0.9806, 0.9958], ["Si", 0.9969, 0.7692, 0.0008], ["Si", 0.2702, 0.4699, 0.0029], ["Si", 0.4791, 0.2661, 0.0072], ["Si", 0.7784, 0.9741, 0.9975], ["Si", 0.4771, 0.776, 0.0002], ["Si", 0.7789, 0.4792, 0.9989], ["N", 0.8325, 0.4407, 0.5271], ["Si", 0.5209, 0.7581, 0.6412], ["O", 0.9617, 0.2809, 0.5899], ["Ga", 0.2947, 0.5549, 0.81], ["Si", 0.5934, 0.3437, 0.8013], ["O", 0.0257, 0.0623, 0.5477], ["Ga", 0.1975, 0.798, 0.8265], ["O", 0.9527, 0.3373, 0.6647], ["O", 0.5111, 0.2086, 0.5167], ["O", 0.4194, 0.8856, 0.5283], ["Ga", 0.1546, 0.1065, 0.8081], ["Ga", 0.4483, 0.2189, 0.9213], ["O", 0.5099, 0.2193, 0.8035], ["O", 0.9075, 0.9049, 0.8886], ["Si", 0.7145, 0.4035, 0.5604], ["O", 0.5014, 0.0927, 0.8887], ["Ga", 0.9077, 0.0332, 0.5079], ["Ga", 0.0246, 0.8467, 0.6827], ["Si", 0.8246, 0.8807, 0.9306], ["O", 0.2239, 0.9782, 0.502], ["O", 0.2853, 0.6905, 0.9159], ["O", 0.2057, 0.2843, 0.552], ["O", 0.1272, 0.1692, 0.6376], ["Si", 0.5247, 0.4616, 0.8781], ["N", 0.815, 0.8368, 0.7977], ["Si", 0.3171, 0.6197, 0.6024], ["Ga", 0.502, 0.5489, 0.5141], ["O", 0.6204, 0.4003, 0.8457], ["O", 0.6888, 0.4554, 0.6758], ["Ga", 0.7891, 0.756, 0.8556], ["Ga", 0.0444, 0.9686, 0.8657], ["O", 0.4561, 0.8502, 0.8821], ["O", 0.3473, 0.0977, 0.6622], ["Si", 0.4857, 0.7755, 0.5507], ["O", 0.9052, 0.9313, 0.7142], ["O", 0.2904, 0.1435, 0.7782], ["Si", 0.0162, 0.5653, 0.8529], ["O", 0.1292, 0.1297, 0.4277], ["O", 0.1922, 0.881, 0.8764], ["Si", 0.9862, 0.2204, 0.6342], ["Ga", 0.1623, 0.164, 0.9211], ["O", 0.2164, 0.0151, 0.9483], ["Si", 0.21, 0.0452, 0.6418], ["Ga", 0.3303, 0.19, 0.7113], ["Si", 0.1525, 0.3593, 0.7526], ["O", 0.1537, 0.951, 0.6753], ["O", 0.4564, 0.0667, 0.7384], ["O", 0.5245, 0.1841, 0.9691], ["O", 0.6157, 0.1333, 0.4315], ["O", 0.1958, 0.6932, 0.6132], ["O", 0.8651, 0.1845, 0.7302], ["O", 0.2923, 0.2513, 0.9087], ["Ga", 0.423, 0.3147, 0.4856], ["O", 0.8796, 0.376, 0.9842], ["O", 0.9619, 0.9798, 0.4596], ["Si", 0.509, 0.9776, 0.8612], ["O", 0.555, 0.708, 0.964], ["O", 0.0065, 0.5848, 0.5801], ["N", 0.283, 0.4567, 0.762], ["O", 0.5934, 0.4804, 0.5532], ["O", 0.485, 0.5509, 0.7102], ["Si", 0.1635, 0.6272, 0.9343], ["N", 0.1276, 0.625, 0.817], ["Si", 0.6283, 0.5738, 0.6973], ["Ga", 0.8265, 0.4244, 0.6498], ["O", 0.8943, 0.6369, 0.8395], ["Si", 0.4304, 0.1062, 0.7864], ["O", 0.2014, 0.5064, 0.9598], ["O", 0.8135, 0.6894, 0.5494], ["N", 0.0924, 0.1355, 0.8646], ["O", 0.1283, 0.6231, 0.4347], ["O", 0.9707, 0.4506, 0.4588], ["Ga", 0.3076, 0.8575, 0.9225], ["O", 0.8801, 0.1716, 0.8144], ["O", 0.039, 0.2151, 0.9545], ["O", 0.3031, 0.7805, 0.4617], ["O", 0.4408, 0.313, 0.714], ["O", 0.4099, 0.5266, 0.8518], ["O", 0.5021, 0.4624, 0.4636], ["Si", 0.656, 0.6526, 0.934], ["O", 0.981, 0.7578, 0.6385], ["O", 0.9492, 0.2352, 0.5007], ["O", 0.6066, 0.8636, 0.7612], ["O", 0.8949, 0.1065, 0.6437], ["O", 0.6306, 0.6932, 0.6661], ["O", 0.7181, 0.3136, 0.7774], ["Ga", 0.9622, 0.8792, 0.768], ["O", 0.5077, 0.3744, 0.9149], ["N", 0.0881, 0.9347, 0.805], ["N", 0.7446, 0.7596, 0.9109], ["O", 0.4275, 0.2877, 0.5874], ["Ga", 0.1548, 0.9527, 0.5521], ["N", 0.3737, 0.8732, 0.9768], ["O", 0.6756, 0.2672, 0.574], ["O", 0.9909, 0.4221, 0.8498], ["O", 0.3678, 0.4341, 0.5245], ["Si", 0.6967, 0.9403, 0.7959], ["O", 0.5494, 0.8065, 0.5948], ["Si", 0.3169, 0.3673, 0.5668], ["O", 0.6314, 0.6982, 0.827], ["O", 0.1029, 0.2715, 0.7913], ["Ga", 0.5083, 0.0458, 0.6416], ["O", 0.7171, 0.6105, 0.7352], ["O", 0.0388, 0.7509, 0.7353], ["Ga", 0.6979, 0.7108, 0.7763], ["Si", 0.4258, 0.4398, 0.7384], ["Ga", 0.0688, 0.6083, 0.7621], ["Ga", 0.8254, 0.072, 0.6916], ["O", 0.35, 0.7237, 0.8133], ["Ga", 0.7549, 0.7943, 0.5112], ["Si", 0.8747, 0.5618, 0.5592], ["O", 0.6506, 0.0487, 0.6801], ["O", 0.6474, 0.9514, 0.8423], ["Si", 0.0568, 0.7197, 0.5973], ["O", 0.4359, 0.9826, 0.4557], ["O", 0.7715, 0.9541, 0.524], ["Si", 0.8808, 0.3604, 0.4843], ["O", 0.7282, 0.5412, 0.9559], ["O", 0.706, 0.0697, 0.7729], ["O", 0.7399, 0.9965, 0.9477], ["O", 0.6263, 0.624, 0.4276], ["O", 0.54, 0.078, 0.5901], ["Ga", 0.9975, 0.2645, 0.8398], ["O", 0.1841, 0.2684, 0.7151], ["O", 0.3857, 0.6631, 0.5592], ["Si", 0.3425, 0.9087, 0.4853], ["O", 0.7903, 0.486, 0.5979], ["O", 0.5759, 0.7103, 0.5171], ["O", 0.2453, 0.9866, 0.5985], ["O", 0.3771, 0.3698, 0.9921], ["O", 0.4115, 0.6598, 0.6383], ["O", 0.3002, 0.2829, 0.453], ["O", 0.0419, 0.4583, 0.7434], ["O", 0.5744, 0.5966, 0.895], ["O", 0.0848, 0.7195, 0.9633], ["O", 0.0695, 0.5951, 0.8974], ["O", 0.7667, 0.3092, 0.4572], ["Si", 0.8004, 0.191, 0.7738], ["Ga", 0.4774, 0.6998, 0.8534], ["Si", 0.5364, 0.2073, 0.5655], ["N", 0.8875, 0.8636, 0.9788], ["Ga", 0.0512, 0.23, 0.5467], ["O", 0.4316, 0.9924, 0.8177], ["O", 0.4873, 0.8851, 0.6674], ["O", 0.5206, 0.4491, 0.7771], ["Ga", 0.5625, 0.954, 0.7165], ["O", 0.7957, 0.7593, 0.4598], ["O", 0.2883, 0.4761, 0.5995], ["O", 0.0651, 0.8136, 0.5601]]}, "definitions": "The barrier for holes is the channel's valence edge less the insulator's, and that for electrons is the insulator's conduction edge less the channel's. By our own rule, the glass's valence edge passes over one filled level for every 20 anions, which in oxides usually puts it 0.2 to 0.7 eV under the highest, and with nitrogen can put it further. Its conduction edge passes over up to as many empty levels that are spread over fewer than ten atoms.", "run_times": ["r²SCAN and HSE06 on the channel's crystal in our DFT code (8 atoms): 26 s on 16 vCPUs (Intel Xeon).", "melt, quench and vibrations of the glass with PET-MAD, 6 runs (123 atoms): 1,172 to 3,433 s each on 4 vCPUs (AMD EPYC, Intel Xeon).", "r²SCAN relaxation of the glass in our DFT code, 6 runs (123 atoms): 211 to 495 s each on 16 vCPUs (AMD EPYC, Intel Xeon).", "levels of the glass in our DFT code, once with HSE06 and twice with dielectric-dependent PBE0, 6 runs (123 atoms): 395 to 811 s each on 16 vCPUs (AMD EPYC, Intel Xeon).", "melt and quench of the insulator on the channel with PET-MAD, 10 runs (237 atoms): 650 to 1,381 s each on 16 vCPUs (AMD EPYC, Intel Xeon).", "r²SCAN relaxation of the stack in our DFT code, 10 runs (237 atoms): 126 to 229 s each on 16 vCPUs (AMD EPYC, Intel Xeon)."]}